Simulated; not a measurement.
{"material": "amorphous Si₀.₇Ga₀.₃O₁.₁₃N₀.₄₈ on 4H-SiC", "family": "amorphous insulators on GaN and silicon carbide", "design": {"channel": "4H-SiC", "host": "Si", "guest": "Ga", "share": 0.3, "nitrogen": 0.3}, "what": "one periodic stack of amorphous Si₀.₇Ga₀.₃O₁.₁₃N₀.₄₈ and 4H-SiC(0001), with two interfaces", "formula": "Ga14C120H24N26O60Si153", "method": "Quenched from the melt with the learned potential PET-MAD, and partly relaxed in r²SCAN with the channel's inner planes held. The barriers use this stack's line-up, HSE06 edges for the channel, and dielectric-dependent PBE0 edges for the vibrating glass. The channel is two mirrored halves, whose backs are capped with hydrogen and face each other across a gap.", "check_against_measurements": {"summary": "Barriers for holes were compared with 18 photoemission values from three groups, mostly of simple oxides on GaN. A change of insulator within one group's values was 0.63 eV off, against 1.03 eV for predicting no change, but among the metal oxides alone it was hardly better than predicting no change. Barriers for electrons failed the same check (1.6 eV off, no better than no change), and oxynitrides, the interface's own dipole and the other properties are unchecked.", "properties": {"barrier for holes": {"bar": "missed, with an error in a change of 0.63 eV, where 0.5 was allowed and predicting no change gives 1.03", "least_change_taken_as_resolved": "0.65 eV"}}, "failed": {"barrier for electrons": "an error in a change of 1.63 eV, against a bar of 0.50 and 1.60 for predicting no change"}}, "known_limit": "Against 12 measured cases on GaN and SiC, ten of this method's conduction edges were within about 0.8 eV, as often high as low. MgO's was about 3 eV too low, and that of an oxide of Al and Ti 1.5 eV too high. So a change in the barrier for electrons between insulators was no better than predicting none.", "caveats": ["By our own rule, a cell is partly crystallised if its cations' strongest Bragg peak is over half a perfect crystal's. Glassy ones have 0.15 to 0.4 of it, and some lie between.", "The hybrid's gaps of these glasses can miss those of real films by about 2 eV either way. Silica's is 9.9 eV against a measured 8.9 (Afanas'ev and Stesmans, 2000), and MgO's barriers on GaN are 2.3 eV for holes and 0.1 for electrons, against a measured 1.2 and 2.8 (Supardan and colleagues, 2019)."], "against_photoemission": "This very pair wasn't compared. In the check's SiO₂ on 4H-SiC, the insulator's conduction edge over the channel's valence edge is 0.13 eV above one group's measured value, and the barrier for holes is 0.88 eV above one group's measured value. Nitrogen moves the valence edge, and this design may miss by another amount.", "quench_ps": 13.8, "partly_crystallised": false, "strongest_bragg_peak_of_the_cations": 0.198, "barriers_ev": {"electrons": 1.552, "holes": 1.305}, "r2scan_gap_at_one_k_point_ev": 1.253, "largest_force_left_ev_angstrom": 0.117, "structure_from_learned_potential": {"lattice_angstrom": [[9.228, 5.328, 0.0], [-9.228, 5.328, 0.0], [0.0, 0.0, 48.071]], "sites_fractional": [["Si", 0.0018, 0.5048, 0.5695], ["Si", 0.1643, 0.8328, 0.5688], ["Si", 0.0019, 0.0048, 0.5702], ["Si", 0.1694, 0.3394, 0.5724], ["Si", 0.3322, 0.6689, 0.5688], ["Si", 0.3388, 0.1741, 0.5721], ["Si", 0.5092, 0.5072, 0.5703], ["Si", 0.6676, 0.837, 0.568], ["Si", 0.4953, 0.9951, 0.5753], ["Si", 0.6702, 0.3404, 0.5708], ["Si", 0.8351, 0.674, 0.5677], ["Si", 0.8348, 0.1735, 0.5707], ["C", 0.1662, 0.6683, 0.5552], ["C", 0.3346, 0.0038, 0.5594], ["C", 0.1705, 0.172, 0.559], ["C", 0.3377, 0.5021, 0.5584], ["C", 0.5, 0.8367, 0.5576], ["C", 0.5027, 0.337, 0.5575], ["C", 0.6682, 0.6708, 0.5551], ["C", 0.8359, 0.0069, 0.557], ["C", 0.6632, 0.1669, 0.5598], ["C", 0.8353, 0.5049, 0.5569], ["C", 0.0019, 0.8391, 0.556], ["C", 0.0026, 0.3373, 0.5571], ["Si", 0.1661, 0.6665, 0.517], ["Si", 0.3344, 0.0012, 0.5188], ["Si", 0.1674, 0.1677, 0.5185], ["Si", 0.3339, 0.4999, 0.5182], ["Si", 0.4998, 0.8347, 0.518], ["Si", 0.5001, 0.3335, 0.518], ["Si", 0.6663, 0.6669, 0.5168], ["Si", 0.8341, 0.0018, 0.5177], ["Si", 0.6651, 0.1659, 0.5189], ["Si", 0.8337, 0.5005, 0.5175], ["Si", 0.0004, 0.8344, 0.5172], ["Si", 0.0007, 0.3339, 0.5179], ["C", 0.1667, 0.5, 0.5047], ["C", 0.3333, 0.8333, 0.5047], ["C", 0.1667, 1.0, 0.5047], ["C", 0.3333, 0.3333, 0.5047], ["C", 0.5, 0.6667, 0.5047], ["C", 0.5, 0.1667, 0.5047], ["C", 0.6667, 0.5, 0.5047], ["C", 0.8333, 0.8333, 0.5047], ["C", 0.6667, 1.0, 0.5047], ["C", 0.8333, 0.3333, 0.5047], ["C", 0.0, 0.6667, 0.5047], ["C", 0.0, 0.1667, 0.5047], ["Si", 0.1667, 0.5, 0.4653], ["Si", 0.3333, 0.8333, 0.4653], ["Si", 0.1667, 1.0, 0.4653], ["Si", 0.3333, 0.3333, 0.4653], ["Si", 0.5, 0.6667, 0.4653], ["Si", 0.5, 0.1667, 0.4653], ["Si", 0.6667, 0.5, 0.4653], ["Si", 0.8333, 0.8333, 0.4653], ["Si", 0.6667, 1.0, 0.4653], ["Si", 0.8333, 0.3333, 0.4653], ["Si", 0.0, 0.6667, 0.4653], ["Si", 0.0, 0.1667, 0.4653], ["C", 0.1667, 0.6667, 0.4522], ["C", 0.3333, 0.0, 0.4522], ["C", 0.1667, 0.1667, 0.4522], ["C", 0.3333, 0.5, 0.4522], ["C", 0.5, 0.8333, 0.4522], ["C", 0.5, 0.3333, 0.4522], ["C", 0.6667, 0.6667, 0.4522], ["C", 0.8333, 0.0, 0.4522], ["C", 0.6667, 0.1667, 0.4522], ["C", 0.8333, 0.5, 0.4522], ["C", 0.0, 0.8333, 0.4522], ["C", 0.0, 0.3333, 0.4522], ["Si", 0.1667, 0.6667, 0.4129], ["Si", 0.3333, 0.0, 0.4129], ["Si", 0.1667, 0.1667, 0.4129], ["Si", 0.3333, 0.5, 0.4129], ["Si", 0.5, 0.8333, 0.4129], ["Si", 0.5, 0.3333, 0.4129], ["Si", 0.6667, 0.6667, 0.4129], ["Si", 0.8333, 0.0, 0.4129], ["Si", 0.6667, 0.1667, 0.4129], ["Si", 0.8333, 0.5, 0.4129], ["Si", 0.0, 0.8333, 0.4129], ["Si", 0.0, 0.3333, 0.4129], ["C", 1.0, 0.5, 0.4], ["C", 0.1667, 0.8333, 0.4], ["C", 0.0, 0.0, 0.4], ["C", 0.1667, 0.3333, 0.4], ["C", 0.3333, 0.6667, 0.4], ["C", 0.3333, 0.1667, 0.4], ["C", 0.5, 0.5, 0.4], ["C", 0.6667, 0.8333, 0.4], ["C", 0.5, 1.0, 0.4], ["C", 0.6667, 0.3333, 0.4], ["C", 0.8333, 0.6667, 0.4], ["C", 0.8333, 0.1667, 0.4], ["Si", 1.0, 0.5, 0.3606], ["Si", 0.1667, 0.8333, 0.3606], ["Si", 0.0, 0.0, 0.3606], ["Si", 0.1667, 0.3333, 0.3606], ["Si", 0.3333, 0.6667, 0.3606], ["Si", 0.3333, 0.1667, 0.3606], ["Si", 0.5, 0.5, 0.3606], ["Si", 0.6667, 0.8333, 0.3606], ["Si", 0.5, 1.0, 0.3606], ["Si", 0.6667, 0.3333, 0.3606], ["Si", 0.8333, 0.6667, 0.3606], ["Si", 0.8333, 0.1667, 0.3606], ["C", 0.1667, 0.6667, 0.3474], ["C", 0.3333, 0.0, 0.3474], ["C", 0.1667, 0.1667, 0.3474], ["C", 0.3333, 0.5, 0.3474], ["C", 0.5, 0.8333, 0.3474], ["C", 0.5, 0.3333, 0.3474], ["C", 0.6667, 0.6667, 0.3474], ["C", 0.8333, 0.0, 0.3474], ["C", 0.6667, 0.1667, 0.3474], ["C", 0.8333, 0.5, 0.3474], ["C", 0.0, 0.8333, 0.3474], ["C", 0.0, 0.3333, 0.3474], ["H", 0.1667, 0.6667, 0.3252], ["H", 0.3333, 0.0, 0.3252], ["H", 0.1667, 0.1667, 0.3252], ["H", 0.3333, 0.5, 0.3252], ["H", 0.5, 0.8333, 0.3252], ["H", 0.5, 0.3333, 0.3252], ["H", 0.6667, 0.6667, 0.3252], ["H", 0.8333, 0.0, 0.3252], ["H", 0.6667, 0.1667, 0.3252], ["H", 0.8333, 0.5, 0.3252], ["H", 0.0, 0.8333, 0.3252], ["H", 0.0, 0.3333, 0.3252], ["Si", 0.9929, 0.4998, 0.9987], ["Si", 0.1695, 0.8344, 0.0014], ["Si", 0.9982, 0.9981, 0.9999], ["Si", 0.1622, 0.3346, 0.0017], ["Si", 0.3253, 0.6666, 0.0009], ["Si", 0.3352, 0.1675, 0.9996], ["Si", 0.4911, 0.5009, 0.9999], ["Si", 0.6696, 0.8337, 0.9994], ["Si", 0.5019, 0.0066, 0.0007], ["Si", 0.6635, 0.3334, 0.0002], ["Si", 0.832, 0.6665, 0.0013], ["Si", 0.8338, 0.1671, 0.9999], ["C", 0.1615, 0.6647, 0.0135], ["C", 0.3337, 0.0023, 0.0139], ["C", 0.1662, 0.1673, 0.0117], ["C", 0.3281, 0.502, 0.0139], ["C", 0.4987, 0.8338, 0.0107], ["C", 0.4974, 0.3364, 0.0127], ["C", 0.6623, 0.6647, 0.0128], ["C", 0.8325, 0.9997, 0.0135], ["C", 0.6687, 0.1696, 0.0135], ["C", 0.8292, 0.4992, 0.0128], ["C", 0.0009, 0.8339, 0.0133], ["C", 0.9976, 0.3355, 0.0131], ["Si", 0.1655, 0.6657, 0.0527], ["Si", 0.3335, 0.0008, 0.0528], ["Si", 0.1665, 0.1664, 0.0521], ["Si", 0.3323, 0.5004, 0.053], ["Si", 0.5001, 0.8336, 0.0519], ["Si", 0.4997, 0.3341, 0.0523], ["Si", 0.6658, 0.6661, 0.0524], ["Si", 0.833, 0.9998, 0.0524], ["Si", 0.6673, 0.1673, 0.0525], ["Si", 0.8326, 0.4995, 0.0524], ["Si", 0.0003, 0.8337, 0.0526], ["Si", 0.9994, 0.3339, 0.0524], ["C", 0.1667, 0.5, 0.0654], ["C", 0.3333, 0.8333, 0.0654], ["C", 0.1667, 1.0, 0.0654], ["C", 0.3333, 0.3333, 0.0654], ["C", 0.5, 0.6667, 0.0654], ["C", 0.5, 0.1667, 0.0654], ["C", 0.6667, 0.5, 0.0654], ["C", 0.8333, 0.8333, 0.0654], ["C", 0.6667, 1.0, 0.0654], ["C", 0.8333, 0.3333, 0.0654], ["C", 0.0, 0.6667, 0.0654], ["C", 0.0, 0.1667, 0.0654], ["Si", 0.1667, 0.5, 0.1048], ["Si", 0.3333, 0.8333, 0.1048], ["Si", 0.1667, 1.0, 0.1048], ["Si", 0.3333, 0.3333, 0.1048], ["Si", 0.5, 0.6667, 0.1048], ["Si", 0.5, 0.1667, 0.1048], ["Si", 0.6667, 0.5, 0.1048], ["Si", 0.8333, 0.8333, 0.1048], ["Si", 0.6667, 1.0, 0.1048], ["Si", 0.8333, 0.3333, 0.1048], ["Si", 0.0, 0.6667, 0.1048], ["Si", 0.0, 0.1667, 0.1048], ["C", 0.1667, 0.6667, 0.1179], ["C", 0.3333, 0.0, 0.1179], ["C", 0.1667, 0.1667, 0.1179], ["C", 0.3333, 0.5, 0.1179], ["C", 0.5, 0.8333, 0.1179], ["C", 0.5, 0.3333, 0.1179], ["C", 0.6667, 0.6667, 0.1179], ["C", 0.8333, 0.0, 0.1179], ["C", 0.6667, 0.1667, 0.1179], ["C", 0.8333, 0.5, 0.1179], ["C", 0.0, 0.8333, 0.1179], ["C", 0.0, 0.3333, 0.1179], ["Si", 0.1667, 0.6667, 0.1571], ["Si", 0.3333, 0.0, 0.1571], ["Si", 0.1667, 0.1667, 0.1571], ["Si", 0.3333, 0.5, 0.1571], ["Si", 0.5, 0.8333, 0.1571], ["Si", 0.5, 0.3333, 0.1571], ["Si", 0.6667, 0.6667, 0.1571], ["Si", 0.8333, 0.0, 0.1571], ["Si", 0.6667, 0.1667, 0.1571], ["Si", 0.8333, 0.5, 0.1571], ["Si", 0.0, 0.8333, 0.1571], ["Si", 0.0, 0.3333, 0.1571], ["C", 1.0, 0.5, 0.1701], ["C", 0.1667, 0.8333, 0.1701], ["C", 0.0, 0.0, 0.1701], ["C", 0.1667, 0.3333, 0.1701], ["C", 0.3333, 0.6667, 0.1701], ["C", 0.3333, 0.1667, 0.1701], ["C", 0.5, 0.5, 0.1701], ["C", 0.6667, 0.8333, 0.1701], ["C", 0.5, 1.0, 0.1701], ["C", 0.6667, 0.3333, 0.1701], ["C", 0.8333, 0.6667, 0.1701], ["C", 0.8333, 0.1667, 0.1701], ["Si", 1.0, 0.5, 0.2095], ["Si", 0.1667, 0.8333, 0.2095], ["Si", 0.0, 0.0, 0.2095], ["Si", 0.1667, 0.3333, 0.2095], ["Si", 0.3333, 0.6667, 0.2095], ["Si", 0.3333, 0.1667, 0.2095], ["Si", 0.5, 0.5, 0.2095], ["Si", 0.6667, 0.8333, 0.2095], ["Si", 0.5, 1.0, 0.2095], ["Si", 0.6667, 0.3333, 0.2095], ["Si", 0.8333, 0.6667, 0.2095], ["Si", 0.8333, 0.1667, 0.2095], ["C", 0.1667, 0.6667, 0.2226], ["C", 0.3333, 0.0, 0.2226], ["C", 0.1667, 0.1667, 0.2226], ["C", 0.3333, 0.5, 0.2226], ["C", 0.5, 0.8333, 0.2226], ["C", 0.5, 0.3333, 0.2226], ["C", 0.6667, 0.6667, 0.2226], ["C", 0.8333, 0.0, 0.2226], ["C", 0.6667, 0.1667, 0.2226], ["C", 0.8333, 0.5, 0.2226], ["C", 0.0, 0.8333, 0.2226], ["C", 0.0, 0.3333, 0.2226], ["H", 0.1667, 0.6667, 0.2449], ["H", 0.3333, 0.0, 0.2449], ["H", 0.1667, 0.1667, 0.2449], ["H", 0.3333, 0.5, 0.2449], ["H", 0.5, 0.8333, 0.2449], ["H", 0.5, 0.3333, 0.2449], ["H", 0.6667, 0.6667, 0.2449], ["H", 0.8333, 0.0, 0.2449], ["H", 0.6667, 0.1667, 0.2449], ["H", 0.8333, 0.5, 0.2449], ["H", 0.0, 0.8333, 0.2449], ["H", 0.0, 0.3333, 0.2449], ["Si", 0.4235, 0.5267, 0.8974], ["O", 0.8233, 0.6883, 0.6019], ["O", 0.6449, 0.3174, 0.966], ["N", 0.9855, 0.9856, 0.9639], ["Si", 0.8815, 0.9878, 0.7064], ["Ga", 0.5724, 0.324, 0.8941], ["Ga", 0.1325, 0.7465, 0.8814], ["O", 0.5397, 0.5148, 0.6042], ["O", 0.6775, 0.6837, 0.8238], ["Si", 0.3891, 0.2385, 0.6403], ["N", 0.1003, 0.7266, 0.6989], ["N", 0.7682, 0.4777, 0.6983], ["N", 0.0257, 0.3334, 0.653], ["O", 0.7699, 0.2191, 0.6848], ["N", 0.9614, 0.6188, 0.8046], ["O", 0.1484, 0.802, 0.6023], ["N", 0.4036, 0.9104, 0.6826], ["Si", 0.7117, 0.6354, 0.9065], ["Si", 0.9461, 0.2878, 0.685], ["Si", 0.0867, 0.7117, 0.8275], ["N", 0.2756, 0.4918, 0.9173], ["N", 0.0324, 0.7891, 0.8543], ["O", 0.9877, 0.1603, 0.6961], ["O", 0.3095, 0.5525, 0.8181], ["O", 0.3303, 0.936, 0.8785], ["O", 0.8583, 0.9834, 0.7391], ["O", 0.4588, 0.8373, 0.8393], ["O", 0.9171, 0.3815, 0.9079], ["O", 0.4809, 0.9748, 0.6089], ["Ga", 0.9827, 0.1455, 0.9475], ["O", 0.5628, 0.63, 0.9172], ["O", 0.491, 0.5659, 0.782], ["O", 0.6835, 0.8352, 0.6017], ["O", 0.6349, 0.3104, 0.8036], ["Si", 0.3294, 0.6588, 0.8435], ["O", 0.3508, 0.4, 0.7041], ["N", 0.2491, 0.0386, 0.7041], ["O", 0.5367, 0.7942, 0.65], ["O", 0.9838, 0.5056, 0.9653], ["O", 0.4496, 0.5021, 0.9661], ["Ga", 0.8579, 0.7807, 0.852], ["O", 0.2353, 0.8391, 0.8131], ["N", 0.7046, 0.62, 0.8719], ["N", 0.4526, 0.6281, 0.866], ["O", 0.7742, 0.5846, 0.6469], ["Si", 0.7058, 0.2935, 0.7068], ["O", 0.0986, 0.8969, 0.6559], ["O", 0.509, 0.0341, 0.9673], ["N", 0.0236, 0.1802, 0.9099], ["O", 0.8046, 0.8385, 0.6484], ["Si", 0.533, 0.2916, 0.8301], ["O", 0.3791, 0.8624, 0.9266], ["O", 0.3251, 0.4995, 0.6555], ["O", 0.3373, 0.643, 0.7009], ["Si", 0.8393, 0.8254, 0.9532], ["O", 0.167, 0.3462, 0.9661], ["N", 0.7995, 0.9215, 0.8611], ["N", 0.5388, 0.3852, 0.6511], ["O", 0.4349, 0.3843, 0.8916], ["Si", 0.1018, 0.2311, 0.7688], ["O", 0.3086, 0.6689, 0.6021], ["Si", 0.9001, 0.928, 0.767], ["Si", 0.6609, 0.7956, 0.6676], ["N", 0.9568, 0.5619, 0.7473], ["Si", 0.4009, 0.5459, 0.6862], ["Ga", 0.9164, 0.5201, 0.9297], ["Ga", 0.3152, 0.9968, 0.7404], ["Ga", 0.3604, 0.9557, 0.8384], ["O", 0.1934, 0.8306, 0.9679], ["O", 0.96, 0.8931, 0.701], ["O", 0.2982, 0.6433, 0.9644], ["Si", 0.4577, 0.9891, 0.9026], ["Si", 0.1658, 0.6694, 0.6161], ["N", 0.0918, 0.6885, 0.9189], ["Si", 0.569, 0.5682, 0.8485], ["Si", 0.9572, 0.5669, 0.7106], ["N", 0.5917, 0.626, 0.6834], ["N", 0.9932, 0.4203, 0.7101], ["O", 0.361, 0.1692, 0.9656], ["Si", 0.6662, 0.5164, 0.6742], ["O", 0.0163, 0.3232, 0.7636], ["O", 0.3464, 0.1919, 0.607], ["N", 0.1487, 0.3424, 0.6081], ["Si", 0.3703, 0.4542, 0.8041], ["Ga", 0.1067, 0.037, 0.6346], ["O", 0.8384, 0.6842, 0.9672], ["O", 0.5957, 0.9795, 0.8912], ["Si", 0.4056, 0.0655, 0.6848], ["Ga", 0.6014, 0.8581, 0.8649], ["Si", 0.9202, 0.6501, 0.7735], ["O", 0.7419, 0.8326, 0.7814], ["O", 0.7322, 0.4997, 0.9179], ["Ga", 0.8984, 0.0506, 0.8866], ["O", 0.3187, 0.8324, 0.7354], ["N", 0.2243, 0.2153, 0.6532], ["Ga", 0.4186, 0.8662, 0.643], ["O", 0.6253, 0.3214, 0.8589], ["O", 0.7405, 0.5871, 0.7737], ["Si", 0.2271, 0.7603, 0.9414], ["N", 0.9808, 0.9813, 0.6058], ["O", 0.6816, 0.3712, 0.6046], ["N", 0.1702, 0.6404, 0.8535], ["N", 0.4659, 0.4154, 0.8293], ["Si", 0.9337, 0.3876, 0.7451], ["O", 0.5303, 0.2013, 0.7027], ["O", 0.6945, 0.8272, 0.9655], ["O", 0.8491, 0.1714, 0.9664], ["Si", 0.9901, 0.3443, 0.6182], ["Si", 0.1943, 0.354, 0.6427], ["Si", 0.095, 0.8788, 0.6888], ["N", 0.0123, 0.5077, 0.6064], ["Ga", 0.0788, 0.3777, 0.9058], ["Si", 0.821, 0.8324, 0.6153], ["O", 0.9955, 0.0769, 0.7846], ["Si", 0.3066, 0.4964, 0.9519], ["O", 0.7286, 0.9224, 0.6912], ["O", 0.8352, 0.7933, 0.9199], ["O", 0.3954, 0.1324, 0.8317], ["Si", 0.6518, 0.4823, 0.6232], ["Si", 0.5063, 0.1712, 0.9521], ["N", 0.7441, 0.2752, 0.7417], ["O", 0.1579, 0.1891, 0.7415], ["Ga", 0.2215, 0.2112, 0.706], ["O", 0.8487, 0.2039, 0.605], ["O", 0.9759, 0.8269, 0.764], ["O", 0.3993, 0.1033, 0.6526], ["O", 0.2363, 0.319, 0.79], ["Ga", 0.607, 0.2477, 0.7685], ["O", 0.4152, 0.1345, 0.7642], ["N", 0.5096, 0.1574, 0.9171], ["Si", 0.2916, 0.7681, 0.7033], ["O", 0.2236, 0.7149, 0.6467], ["Si", 0.6613, 0.6628, 0.7887]]}, "structure_after_r2scan": {"lattice_angstrom": [[9.228, 5.328, 0.0], [-9.228, 5.328, 0.0], [0.0, 0.0, 48.071]], "sites_fractional": [["Si", 0.0016, 0.5017, 0.5695], ["Si", 0.1644, 0.8296, 0.5688], ["Si", 0.0013, 0.0014, 0.5704], ["Si", 0.1692, 0.3358, 0.5721], ["Si", 0.3329, 0.6665, 0.5685], ["Si", 0.3389, 0.1704, 0.5718], ["Si", 0.5087, 0.5039, 0.5701], ["Si", 0.6672, 0.8343, 0.5679], ["Si", 0.4958, 0.9923, 0.575], ["Si", 0.6698, 0.3375, 0.5702], ["Si", 0.8346, 0.6713, 0.5676], ["Si", 0.8346, 0.1709, 0.5704], ["C", 0.1663, 0.6658, 0.5551], ["C", 0.3344, 0.0006, 0.5592], ["C", 0.1704, 0.1689, 0.5589], ["C", 0.3375, 0.4997, 0.5582], ["C", 0.5003, 0.8341, 0.5573], ["C", 0.5022, 0.3341, 0.5572], ["C", 0.6676, 0.6683, 0.5551], ["C", 0.8356, 0.0045, 0.557], ["C", 0.6635, 0.1648, 0.5594], ["C", 0.8355, 0.5028, 0.5568], ["C", 0.0021, 0.8364, 0.556], ["C", 0.0027, 0.3348, 0.5569], ["Si", 0.166, 0.6661, 0.517], ["Si", 0.3342, 0.0005, 0.5188], ["Si", 0.1673, 0.167, 0.5186], ["Si", 0.334, 0.4994, 0.5183], ["Si", 0.5, 0.8342, 0.518], ["Si", 0.5, 0.333, 0.518], ["Si", 0.6661, 0.6665, 0.5169], ["Si", 0.8341, 0.0014, 0.5178], ["Si", 0.665, 0.1654, 0.5189], ["Si", 0.8339, 0.5005, 0.5176], ["Si", 0.0004, 0.834, 0.5173], ["Si", 0.0008, 0.3337, 0.5179], ["C", 0.1667, 0.5, 0.5047], ["C", 0.3333, 0.8333, 0.5047], ["C", 0.1667, 1.0, 0.5047], ["C", 0.3333, 0.3333, 0.5047], ["C", 0.5, 0.6667, 0.5047], ["C", 0.5, 0.1667, 0.5047], ["C", 0.6667, 0.5, 0.5047], ["C", 0.8333, 0.8333, 0.5047], ["C", 0.6667, 1.0, 0.5047], ["C", 0.8333, 0.3333, 0.5047], ["C", 0.0, 0.6667, 0.5047], ["C", 0.0, 0.1667, 0.5047], ["Si", 0.1667, 0.5, 0.4653], ["Si", 0.3333, 0.8333, 0.4653], ["Si", 0.1667, 1.0, 0.4653], ["Si", 0.3333, 0.3333, 0.4653], ["Si", 0.5, 0.6667, 0.4653], ["Si", 0.5, 0.1667, 0.4653], ["Si", 0.6667, 0.5, 0.4653], ["Si", 0.8333, 0.8333, 0.4653], ["Si", 0.6667, 1.0, 0.4653], ["Si", 0.8333, 0.3333, 0.4653], ["Si", 0.0, 0.6667, 0.4653], ["Si", 0.0, 0.1667, 0.4653], ["C", 0.1667, 0.6667, 0.4522], ["C", 0.3333, 0.0, 0.4522], ["C", 0.1667, 0.1667, 0.4522], ["C", 0.3333, 0.5, 0.4522], ["C", 0.5, 0.8333, 0.4522], ["C", 0.5, 0.3333, 0.4522], ["C", 0.6667, 0.6667, 0.4522], ["C", 0.8333, 0.0, 0.4522], ["C", 0.6667, 0.1667, 0.4522], ["C", 0.8333, 0.5, 0.4522], ["C", 0.0, 0.8333, 0.4522], ["C", 0.0, 0.3333, 0.4522], ["Si", 0.1667, 0.6667, 0.4129], ["Si", 0.3333, 0.0, 0.4129], ["Si", 0.1667, 0.1667, 0.4129], ["Si", 0.3333, 0.5, 0.4129], ["Si", 0.5, 0.8333, 0.4129], ["Si", 0.5, 0.3333, 0.4129], ["Si", 0.6667, 0.6667, 0.4129], ["Si", 0.8333, 0.0, 0.4129], ["Si", 0.6667, 0.1667, 0.4129], ["Si", 0.8333, 0.5, 0.4129], ["Si", 0.0, 0.8333, 0.4129], ["Si", 0.0, 0.3333, 0.4129], ["C", 1.0, 0.5, 0.4], ["C", 0.1667, 0.8333, 0.4], ["C", 0.0, 0.0, 0.4], ["C", 0.1667, 0.3333, 0.4], ["C", 0.3333, 0.6667, 0.4], ["C", 0.3333, 0.1667, 0.4], ["C", 0.5, 0.5, 0.4], ["C", 0.6667, 0.8333, 0.4], ["C", 0.5, 1.0, 0.4], ["C", 0.6667, 0.3333, 0.4], ["C", 0.8333, 0.6667, 0.4], ["C", 0.8333, 0.1667, 0.4], ["Si", 1.0, 0.5, 0.3606], ["Si", 0.1667, 0.8333, 0.3606], ["Si", 0.0, 0.0, 0.3606], ["Si", 0.1667, 0.3333, 0.3606], ["Si", 0.3333, 0.6667, 0.3606], ["Si", 0.3333, 0.1667, 0.3606], ["Si", 0.5, 0.5, 0.3606], ["Si", 0.6667, 0.8333, 0.3606], ["Si", 0.5, 1.0, 0.3606], ["Si", 0.6667, 0.3333, 0.3606], ["Si", 0.8333, 0.6667, 0.3606], ["Si", 0.8333, 0.1667, 0.3606], ["C", 0.1667, 0.6667, 0.3474], ["C", 0.3333, 0.0, 0.3474], ["C", 0.1667, 0.1667, 0.3474], ["C", 0.3333, 0.5, 0.3474], ["C", 0.5, 0.8333, 0.3474], ["C", 0.5, 0.3333, 0.3474], ["C", 0.6667, 0.6667, 0.3474], ["C", 0.8333, 0.0, 0.3474], ["C", 0.6667, 0.1667, 0.3474], ["C", 0.8333, 0.5, 0.3474], ["C", 0.0, 0.8333, 0.3474], ["C", 0.0, 0.3333, 0.3474], ["H", 0.1667, 0.6667, 0.3252], ["H", 0.3333, 0.0, 0.3252], ["H", 0.1667, 0.1667, 0.3252], ["H", 0.3333, 0.5, 0.3252], ["H", 0.5, 0.8333, 0.3252], ["H", 0.5, 0.3333, 0.3252], ["H", 0.6667, 0.6667, 0.3252], ["H", 0.8333, 0.0, 0.3252], ["H", 0.6667, 0.1667, 0.3252], ["H", 0.8333, 0.5, 0.3252], ["H", 0.0, 0.8333, 0.3252], ["H", 0.0, 0.3333, 0.3252], ["Si", 0.9931, 0.4974, 0.9988], ["Si", 0.1702, 0.8319, 0.0009], ["Si", 0.9979, 0.996, 0.9994], ["Si", 0.1621, 0.3323, 0.0014], ["Si", 0.3256, 0.6641, 0.0008], ["Si", 0.3357, 0.1654, 0.9992], ["Si", 0.4918, 0.4989, 0.9998], ["Si", 0.67, 0.8318, 0.999], ["Si", 0.5018, 0.0039, 0.0006], ["Si", 0.6633, 0.331, 0.9999], ["Si", 0.8321, 0.6645, 0.0012], ["Si", 0.8342, 0.1655, 0.9995], ["C", 0.162, 0.6629, 0.0135], ["C", 0.3333, 0.0001, 0.0138], ["C", 0.1665, 0.1654, 0.0114], ["C", 0.3283, 0.4998, 0.0137], ["C", 0.499, 0.8315, 0.0106], ["C", 0.4976, 0.3347, 0.0126], ["C", 0.6625, 0.6631, 0.0128], ["C", 0.8324, 0.9981, 0.0133], ["C", 0.6689, 0.1676, 0.0134], ["C", 0.829, 0.4973, 0.0128], ["C", 0.0017, 0.832, 0.013], ["C", 0.9979, 0.3335, 0.0131], ["Si", 0.1655, 0.6654, 0.0526], ["Si", 0.3333, 0.0004, 0.0526], ["Si", 0.1665, 0.166, 0.0519], ["Si", 0.3321, 0.5001, 0.0528], ["Si", 0.5002, 0.8332, 0.0518], ["Si", 0.4998, 0.3339, 0.0521], ["Si", 0.6657, 0.6657, 0.0522], ["Si", 0.833, 0.9996, 0.0522], ["Si", 0.6676, 0.1671, 0.0524], ["Si", 0.8323, 0.4991, 0.0522], ["Si", 0.0006, 0.8335, 0.0523], ["Si", 0.9994, 0.3336, 0.0523], ["C", 0.1667, 0.5, 0.0654], ["C", 0.3333, 0.8333, 0.0654], ["C", 0.1667, 1.0, 0.0654], ["C", 0.3333, 0.3333, 0.0654], ["C", 0.5, 0.6667, 0.0654], ["C", 0.5, 0.1667, 0.0654], ["C", 0.6667, 0.5, 0.0654], ["C", 0.8333, 0.8333, 0.0654], ["C", 0.6667, 1.0, 0.0654], ["C", 0.8333, 0.3333, 0.0654], ["C", 0.0, 0.6667, 0.0654], ["C", 0.0, 0.1667, 0.0654], ["Si", 0.1667, 0.5, 0.1048], ["Si", 0.3333, 0.8333, 0.1048], ["Si", 0.1667, 1.0, 0.1048], ["Si", 0.3333, 0.3333, 0.1048], ["Si", 0.5, 0.6667, 0.1048], ["Si", 0.5, 0.1667, 0.1048], ["Si", 0.6667, 0.5, 0.1048], ["Si", 0.8333, 0.8333, 0.1048], ["Si", 0.6667, 1.0, 0.1048], ["Si", 0.8333, 0.3333, 0.1048], ["Si", 0.0, 0.6667, 0.1048], ["Si", 0.0, 0.1667, 0.1048], ["C", 0.1667, 0.6667, 0.1179], ["C", 0.3333, 0.0, 0.1179], ["C", 0.1667, 0.1667, 0.1179], ["C", 0.3333, 0.5, 0.1179], ["C", 0.5, 0.8333, 0.1179], ["C", 0.5, 0.3333, 0.1179], ["C", 0.6667, 0.6667, 0.1179], ["C", 0.8333, 0.0, 0.1179], ["C", 0.6667, 0.1667, 0.1179], ["C", 0.8333, 0.5, 0.1179], ["C", 0.0, 0.8333, 0.1179], ["C", 0.0, 0.3333, 0.1179], ["Si", 0.1667, 0.6667, 0.1571], ["Si", 0.3333, 0.0, 0.1571], ["Si", 0.1667, 0.1667, 0.1571], ["Si", 0.3333, 0.5, 0.1571], ["Si", 0.5, 0.8333, 0.1571], ["Si", 0.5, 0.3333, 0.1571], ["Si", 0.6667, 0.6667, 0.1571], ["Si", 0.8333, 0.0, 0.1571], ["Si", 0.6667, 0.1667, 0.1571], ["Si", 0.8333, 0.5, 0.1571], ["Si", 0.0, 0.8333, 0.1571], ["Si", 0.0, 0.3333, 0.1571], ["C", 1.0, 0.5, 0.1701], ["C", 0.1667, 0.8333, 0.1701], ["C", 0.0, 0.0, 0.1701], ["C", 0.1667, 0.3333, 0.1701], ["C", 0.3333, 0.6667, 0.1701], ["C", 0.3333, 0.1667, 0.1701], ["C", 0.5, 0.5, 0.1701], ["C", 0.6667, 0.8333, 0.1701], ["C", 0.5, 1.0, 0.1701], ["C", 0.6667, 0.3333, 0.1701], ["C", 0.8333, 0.6667, 0.1701], ["C", 0.8333, 0.1667, 0.1701], ["Si", 1.0, 0.5, 0.2095], ["Si", 0.1667, 0.8333, 0.2095], ["Si", 0.0, 0.0, 0.2095], ["Si", 0.1667, 0.3333, 0.2095], ["Si", 0.3333, 0.6667, 0.2095], ["Si", 0.3333, 0.1667, 0.2095], ["Si", 0.5, 0.5, 0.2095], ["Si", 0.6667, 0.8333, 0.2095], ["Si", 0.5, 1.0, 0.2095], ["Si", 0.6667, 0.3333, 0.2095], ["Si", 0.8333, 0.6667, 0.2095], ["Si", 0.8333, 0.1667, 0.2095], ["C", 0.1667, 0.6667, 0.2226], ["C", 0.3333, 0.0, 0.2226], ["C", 0.1667, 0.1667, 0.2226], ["C", 0.3333, 0.5, 0.2226], ["C", 0.5, 0.8333, 0.2226], ["C", 0.5, 0.3333, 0.2226], ["C", 0.6667, 0.6667, 0.2226], ["C", 0.8333, 0.0, 0.2226], ["C", 0.6667, 0.1667, 0.2226], ["C", 0.8333, 0.5, 0.2226], ["C", 0.0, 0.8333, 0.2226], ["C", 0.0, 0.3333, 0.2226], ["H", 0.1667, 0.6667, 0.2449], ["H", 0.3333, 0.0, 0.2449], ["H", 0.1667, 0.1667, 0.2449], ["H", 0.3333, 0.5, 0.2449], ["H", 0.5, 0.8333, 0.2449], ["H", 0.5, 0.3333, 0.2449], ["H", 0.6667, 0.6667, 0.2449], ["H", 0.8333, 0.0, 0.2449], ["H", 0.6667, 0.1667, 0.2449], ["H", 0.8333, 0.5, 0.2449], ["H", 0.0, 0.8333, 0.2449], ["H", 0.0, 0.3333, 0.2449], ["Si", 0.4293, 0.5165, 0.8978], ["O", 0.8218, 0.6851, 0.6017], ["O", 0.6445, 0.3125, 0.9658], ["N", 0.9853, 0.9825, 0.9633], ["Si", 0.8817, 0.972, 0.7067], ["Ga", 0.5776, 0.314, 0.8943], ["Ga", 0.1426, 0.7356, 0.8819], ["O", 0.5387, 0.5081, 0.604], ["O", 0.6852, 0.6683, 0.8237], ["Si", 0.386, 0.2243, 0.64], ["N", 0.1, 0.7107, 0.6983], ["N", 0.77, 0.463, 0.6975], ["N", 0.0234, 0.3194, 0.6528], ["O", 0.7687, 0.2036, 0.6846], ["N", 0.9663, 0.6046, 0.8049], ["O", 0.1485, 0.7969, 0.6022], ["N", 0.4034, 0.8981, 0.6826], ["Si", 0.7179, 0.627, 0.9069], ["Si", 0.9445, 0.2712, 0.6848], ["Si", 0.0908, 0.695, 0.8279], ["N", 0.2805, 0.4846, 0.9169], ["N", 0.0386, 0.7733, 0.8548], ["O", 0.9864, 0.1431, 0.6956], ["O", 0.3204, 0.5443, 0.8182], ["O", 0.338, 0.9242, 0.879], ["O", 0.8668, 0.9711, 0.7396], ["O", 0.4657, 0.826, 0.8397], ["O", 0.9205, 0.3737, 0.9078], ["O", 0.4827, 0.9696, 0.6085], ["Ga", 0.9828, 0.1422, 0.9468], ["O", 0.5686, 0.6204, 0.9174], ["O", 0.4982, 0.5495, 0.7819], ["O", 0.6825, 0.8315, 0.6015], ["O", 0.6349, 0.293, 0.8035], ["Si", 0.3378, 0.6477, 0.8438], ["O", 0.3504, 0.3845, 0.7034], ["N", 0.2472, 0.0239, 0.7038], ["O", 0.5383, 0.7856, 0.6501], ["O", 0.9849, 0.5005, 0.9655], ["O", 0.4511, 0.4992, 0.9661], ["Ga", 0.8662, 0.7689, 0.8527], ["O", 0.2402, 0.822, 0.8136], ["N", 0.7114, 0.6097, 0.8723], ["N", 0.4607, 0.6174, 0.8662], ["O", 0.7712, 0.5726, 0.6464], ["Si", 0.7057, 0.2793, 0.7066], ["O", 0.0958, 0.882, 0.6557], ["O", 0.5091, 0.029, 0.9673], ["N", 0.0279, 0.1744, 0.9092], ["O", 0.8035, 0.8297, 0.6485], ["Si", 0.5353, 0.2768, 0.8303], ["O", 0.3859, 0.8525, 0.927], ["O", 0.3237, 0.4863, 0.6553], ["O", 0.3368, 0.6292, 0.7005], ["Si", 0.8397, 0.8221, 0.953], ["O", 0.1677, 0.3431, 0.9658], ["N", 0.8064, 0.9109, 0.8606], ["N", 0.5366, 0.3718, 0.6505], ["O", 0.4399, 0.3734, 0.8922], ["Si", 0.1051, 0.2171, 0.7691], ["O", 0.3091, 0.6657, 0.6016], ["Si", 0.9073, 0.9135, 0.7674], ["Si", 0.6595, 0.7831, 0.6681], ["N", 0.9606, 0.546, 0.7472], ["Si", 0.4, 0.5316, 0.686], ["Ga", 0.9225, 0.513, 0.9297], ["Ga", 0.3105, 0.9801, 0.7404], ["Ga", 0.3642, 0.9415, 0.8388], ["O", 0.1974, 0.8268, 0.9675], ["O", 0.957, 0.8749, 0.7006], ["O", 0.2978, 0.6382, 0.9641], ["Si", 0.4651, 0.9792, 0.9032], ["Si", 0.1665, 0.6647, 0.6161], ["N", 0.1002, 0.6777, 0.9191], ["Si", 0.5767, 0.5561, 0.8486], ["Si", 0.9581, 0.5511, 0.7105], ["N", 0.5896, 0.6114, 0.6827], ["N", 0.9922, 0.4032, 0.7099], ["O", 0.3618, 0.1654, 0.9652], ["Si", 0.6647, 0.5016, 0.6739], ["O", 0.0151, 0.3043, 0.7636], ["O", 0.3495, 0.185, 0.6065], ["N", 0.1478, 0.3355, 0.6078], ["Si", 0.3767, 0.442, 0.8043], ["Ga", 0.0979, 0.0219, 0.6356], ["O", 0.8379, 0.6813, 0.9671], ["O", 0.603, 0.9696, 0.8915], ["Si", 0.4048, 0.0526, 0.6849], ["Ga", 0.6078, 0.8456, 0.8654], ["Si", 0.9267, 0.635, 0.7737], ["O", 0.748, 0.8165, 0.7812], ["O", 0.7392, 0.4923, 0.9182], ["Ga", 0.9019, 0.0421, 0.8862], ["O", 0.316, 0.8173, 0.7353], ["N", 0.2215, 0.2018, 0.6526], ["Ga", 0.4216, 0.8586, 0.6428], ["O", 0.6289, 0.308, 0.859], ["O", 0.7471, 0.5718, 0.7734], ["Si", 0.2336, 0.7517, 0.942], ["N", 0.978, 0.9763, 0.606], ["O", 0.6816, 0.3659, 0.604], ["N", 0.1769, 0.6249, 0.8542], ["N", 0.4704, 0.4021, 0.8297], ["Si", 0.9343, 0.3709, 0.745], ["O", 0.5305, 0.1903, 0.702], ["O", 0.6947, 0.824, 0.965], ["O", 0.8507, 0.1693, 0.9659], ["Si", 0.9905, 0.3385, 0.6182], ["Si", 0.1924, 0.3413, 0.6424], ["Si", 0.0936, 0.8627, 0.6886], ["N", 0.0147, 0.5027, 0.6063], ["Ga", 0.0836, 0.3728, 0.9048], ["Si", 0.8184, 0.8273, 0.6154], ["O", 0.003, 0.062, 0.7851], ["Si", 0.3082, 0.4907, 0.9516], ["O", 0.7267, 0.9062, 0.6924], ["O", 0.8385, 0.7879, 0.9198], ["O", 0.3974, 0.1175, 0.8321], ["Si", 0.6478, 0.4722, 0.6229], ["Si", 0.5066, 0.1653, 0.9521], ["N", 0.7441, 0.2593, 0.7413], ["O", 0.1621, 0.1782, 0.7416], ["Ga", 0.2215, 0.1967, 0.7059], ["O", 0.8488, 0.2007, 0.6044], ["O", 0.9832, 0.8125, 0.7639], ["O", 0.3952, 0.089, 0.6526], ["O", 0.2402, 0.3088, 0.7902], ["Ga", 0.6079, 0.2312, 0.7684], ["O", 0.4169, 0.1202, 0.7633], ["N", 0.5134, 0.1478, 0.9173], ["Si", 0.2918, 0.7548, 0.7031], ["O", 0.2266, 0.7082, 0.6465], ["Si", 0.6685, 0.6472, 0.7887]]}, "definitions": "The barrier for holes is the channel's valence edge less the insulator's, and that for electrons is the insulator's conduction edge less the channel's. By our own rule, the glass's valence edge passes over one filled level for every 20 anions, which in oxides usually puts it 0.2 to 0.7 eV under the highest, and with nitrogen can put it further. Its conduction edge passes over up to as many empty levels that are spread over fewer than ten atoms.", "run_times": ["r²SCAN and HSE06 on the channel's crystal (8 atoms): 8 s on 16 vCPUs (Intel Xeon).", "melt, quench and vibrations of the glass with PET-MAD, 6 runs (123 atoms): 2,145 to 3,449 s each on 4 vCPUs (AMD EPYC).", "r²SCAN relaxation of the glass in the DFT code, 6 runs (123 atoms): 153 to 529 s each on 16 vCPUs (AMD EPYC, Intel Xeon).", "levels of the glass in the DFT code, once with HSE06 and twice with dielectric-dependent PBE0, 6 runs (123 atoms): 252 to 461 s each on 16 vCPUs (AMD EPYC, Intel Xeon).", "melt and quench of the insulator on the channel with PET-MAD, 10 runs (301 atoms): 1,266 to 3,832 s each on 16 vCPUs (AMD EPYC, Intel Xeon).", "r²SCAN relaxation of the stack in the DFT code, 10 runs (397 atoms): 159 to 298 s each on 16 vCPUs (AMD EPYC, Intel Xeon)."]}